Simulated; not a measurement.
{"formula": "NiMoO4", "space_group": "C2/m", "property": "phonon spectrum", "method": {"name": "harmonic phonons by finite displacements in r²SCAN+U", "program": "The DFT code for the forces and phonopy 4.13 for the interpolation, with our own scripts for the force constants and sums", "known_error": "In our tests of r²SCAN on magnetic insulators, mostly with a U, the highest optical frequency at Γ, without any longitudinal shift, was typically 1% from the measured one and at worst 35% (17 crystals), and the entropy, which lacks the spins' part, up to 22% too low (4)."}, "notes": ["The force constants are from frozen waves at 6 distinct wavevectors, on a superlattice that is at least 13 Å across.", "The LO–TO splitting is from Born charges and ε∞ found by perturbation theory with PBEsol+U, on the crystal as relaxed in PBEsol+U, with a U of 4.38 eV on Mo and 6.2 eV on Ni, so the longitudinal modes and the highest frequency are less sure than the rest.", "The optical frequencies at Γ are without the shift of the longitudinal modes.", "The sums over the modes are given whether or not the crystal survives to each temperature, and leave out anharmonicity, thermal expansion and the spins' part.", "An instability between the calculated wavevectors could be missed, as could a weak one to a uniform strain.", "The Debye temperature is that of a Debye spectrum with the same mean frequency, and can lie far from the usual one, which rests on the sound waves.", "The dispersion's lines are in the reciprocal axes of the conventional cell, and run from Γ up to the wave that doubles the primitive cell. A point with * is interpolated, which is least sure for the lowest branches, and can make a real mode imaginary. At ζ = 0 the longitudinal modes have their shift for that direction.", "Wavevectors q are in the reciprocal axes of the conventional cell.", "The remaining notes are on the crystal's structure and ground state.", "In our tests on oxides of divalent Mn or Ni, the gap in r²SCAN with a U was mostly too narrow, by up to 1.8 eV.", "r²SCAN+U can choose the wrong magnetic order, or give one to a crystal that really has none."], "caution": "The crystal's structure or ground state is in some doubt; see the notes after the results.", "structure": {"cell": {"a": 9.611, "b": 8.794, "c": 7.649, "beta": 114.04}, "sites": [["Ni", "4g", 0, 0.1856, 0], ["Ni", "4i", 0.1852, 0, 0.3426], ["Mo", "4h", 0, 0.2188, 0.5], ["Mo", "4i", 0.2194, 0, 0.8619], ["O", "4i", 0.1504, 0, 0.0604], ["O", "4i", 0.1529, 0, 0.5888], ["O", "8j", 0.0012, 0.1514, 0.7368], ["O", "8j", 0.1559, 0.3381, 0.5793], ["O", "8j", 0.1612, 0.3443, 0.0783]], "relaxed_in": "r²SCAN+U (U = 2.4 eV on Ni and 2.7 eV on Mo)", "starting_structure": "a calculated one from the Materials Project"}, "values": {"has_imaginary_modes": false, "highest_frequency_cm-1": 1023, "optical_frequencies_at_gamma_cm-1": [95, 108, 112, 118, 139, 144, 146, 156, 160, 169, 176, 179, 185, 193, 207, 210, 219, 220, 229, 229, 233, 252, 254, 261, 263, 264, 266, 266, 271, 274, 295, 316, 323, 328, 330, 333, 344, 353, 364, 372, 372, 377, 385, 390, 392, 405, 408, 408, 410, 416, 445, 450, 494, 584, 616, 640, 678, 700, 714, 714, 743, 906, 926, 941, 943, 960, 966, 972, 987], "highest_longitudinal_frequency_at_gamma_cm-1": 1021, "frequencies_at_zone_boundary_cm-1": {"q = (1/2, 1/2, 0)": [56, 64, 93, 114, 120, 127, 137, 138, 144, 153, 159, 168, 169, 173, 183, 192, 196, 198, 202, 211, 219, 225, 226, 230, 239, 243, 252, 255, 259, 260, 266, 268, 276, 301, 317, 329, 332, 336, 340, 345, 359, 363, 365, 370, 378, 382, 393, 396, 403, 407, 414, 419, 434, 457, 468, 495, 584, 616, 640, 678, 701, 704, 729, 744, 908, 919, 942, 956, 966, 980, 985, 1017], "q = (0, 0, 1/2)": [62, 69, 76, 80, 107, 114, 136, 147, 150, 150, 153, 162, 171, 193, 199, 201, 204, 210, 212, 216, 224, 227, 228, 230, 252, 258, 262, 266, 266, 269, 273, 279, 279, 284, 292, 303, 315, 329, 333, 337, 353, 356, 361, 371, 375, 382, 397, 397, 402, 403, 408, 412, 420, 431, 465, 497, 649, 665, 679, 689, 705, 707, 748, 762, 910, 919, 944, 953, 959, 965, 980, 986], "q = (1/2, 1/2, 1/2)": [85, 93, 98, 103, 108, 109, 135, 141, 151, 158, 164, 168, 175, 180, 194, 200, 206, 207, 220, 220, 221, 228, 229, 234, 234, 235, 253, 254, 261, 265, 266, 275, 281, 284, 292, 300, 324, 328, 348, 348, 361, 365, 365, 372, 384, 389, 391, 396, 401, 405, 411, 414, 422, 433, 460, 495, 636, 656, 658, 674, 697, 708, 735, 735, 910, 912, 954, 959, 968, 972, 989, 995], "q = (1, 0, 0)": [87, 93, 112, 125, 127, 131, 144, 145, 147, 147, 157, 163, 171, 176, 188, 191, 192, 198, 199, 208, 224, 227, 229, 237, 238, 241, 242, 242, 247, 257, 259, 264, 269, 307, 314, 328, 330, 336, 350, 353, 360, 360, 365, 384, 387, 390, 392, 392, 400, 406, 415, 419, 421, 456, 469, 497, 585, 615, 640, 678, 700, 706, 714, 759, 891, 908, 958, 965, 975, 975, 978, 1023], "q = (1, 0, 1/2)": [104, 107, 110, 110, 112, 121, 132, 141, 145, 148, 158, 159, 178, 181, 187, 197, 204, 207, 212, 225, 227, 232, 233, 235, 237, 238, 241, 247, 253, 255, 259, 261, 274, 284, 303, 304, 334, 336, 349, 359, 363, 366, 379, 379, 390, 392, 394, 396, 399, 400, 402, 414, 425, 438, 454, 494, 629, 635, 650, 663, 693, 694, 741, 742, 895, 903, 959, 961, 972, 973, 1003, 1003]}, "dispersion_cm-1": {"(ζ, 0, 0)": {"ζ = 0": [0, 0, 0, 95, 108, 112, 118, 139, 144, 146, 156, 160, 169, 177, 179, 185, 193, 207, 212, 219, 220, 229, 232, 233, 252, 254, 261, 264, 264, 266, 266, 271, 274, 309, 316, 323, 328, 330, 333, 345, 353, 369, 372, 372, 377, 389, 392, 405, 406, 408, 410, 416, 430, 450, 464, 494, 584, 616, 641, 679, 700, 714, 719, 743, 906, 926, 941, 957, 960, 972, 987, 1021], "ζ = 1/2*": [53, 72, 104, 108, 113, 121, 128, 132, 145, 147, 153, 155, 165, 173, 175, 192, 192, 207, 219, 221, 226, 229, 229, 237, 239, 241, 248, 252, 255, 262, 266, 271, 273, 305, 312, 329, 334, 336, 340, 350, 352, 365, 367, 376, 381, 390, 394, 403, 403, 409, 410, 414, 418, 457, 468, 495, 585, 616, 640, 678, 700, 707, 714, 759, 903, 909, 958, 958, 963, 972, 985, 1021], "ζ = 1": [87, 93, 112, 125, 127, 131, 144, 145, 147, 147, 157, 163, 171, 176, 188, 191, 192, 198, 199, 208, 224, 227, 229, 237, 238, 241, 242, 242, 247, 257, 259, 264, 269, 307, 314, 328, 330, 336, 350, 353, 360, 360, 365, 384, 387, 390, 392, 392, 400, 406, 415, 419, 421, 456, 469, 497, 585, 615, 640, 678, 700, 706, 714, 759, 891, 908, 958, 965, 975, 975, 978, 1023]}, "(0, ζ, 0)": {"ζ = 0": [0, 0, 0, 95, 108, 112, 118, 139, 144, 146, 156, 160, 169, 176, 179, 185, 193, 210, 211, 219, 220, 229, 229, 233, 254, 258, 261, 263, 264, 266, 269, 271, 274, 295, 316, 328, 330, 332, 344, 345, 353, 364, 372, 372, 378, 385, 389, 392, 406, 408, 410, 416, 445, 450, 461, 494, 583, 616, 641, 678, 708, 714, 714, 743, 906, 926, 943, 950, 966, 972, 987, 1020], "ζ = 1/2*": [52, 71, 107, 109, 122, 125, 126, 127, 147, 147, 155, 157, 163, 173, 189, 195, 198, 201, 216, 222, 223, 223, 228, 235, 238, 242, 249, 250, 257, 258, 261, 273, 274, 299, 314, 325, 329, 337, 344, 355, 356, 360, 369, 376, 379, 384, 388, 396, 405, 407, 414, 418, 440, 448, 464, 495, 583, 616, 641, 677, 702, 714, 719, 742, 909, 911, 958, 960, 966, 971, 981, 1021], "ζ = 1": [87, 93, 112, 125, 127, 131, 144, 145, 147, 147, 157, 163, 171, 176, 188, 191, 192, 198, 199, 208, 224, 227, 229, 237, 238, 241, 242, 242, 247, 257, 259, 264, 269, 307, 314, 328, 330, 336, 350, 353, 360, 360, 365, 384, 387, 390, 392, 392, 400, 406, 415, 419, 421, 456, 469, 497, 585, 615, 640, 678, 700, 706, 714, 759, 891, 908, 958, 965, 975, 975, 978, 1023]}, "(0, 0, ζ)": {"ζ = 0": [0, 0, 0, 95, 109, 112, 118, 139, 144, 146, 156, 160, 169, 179, 179, 185, 193, 207, 210, 219, 220, 229, 233, 233, 252, 254, 262, 264, 266, 266, 271, 274, 280, 295, 316, 323, 328, 330, 333, 344, 353, 368, 372, 372, 377, 389, 392, 395, 405, 408, 409, 410, 416, 450, 454, 494, 616, 641, 678, 700, 704, 714, 743, 764, 906, 926, 941, 952, 960, 972, 974, 987], "ζ = 1/4*": [35, 37, 81, 98, 100, 101, 118, 145, 148, 150, 153, 160, 175, 185, 187, 197, 198, 206, 208, 218, 220, 230, 232, 240, 243, 257, 261, 265, 266, 269, 272, 273, 282, 289, 306, 317, 320, 328, 333, 344, 353, 360, 365, 375, 380, 386, 391, 393, 404, 406, 407, 412, 417, 440, 461, 495, 631, 651, 681, 696, 703, 712, 745, 763, 907, 923, 943, 952, 960, 967, 978, 986], "ζ = 1/2": [62, 69, 76, 80, 107, 114, 136, 147, 150, 150, 153, 162, 171, 193, 199, 201, 204, 210, 212, 216, 224, 227, 228, 230, 252, 258, 262, 266, 266, 269, 273, 279, 279, 284, 292, 303, 315, 329, 333, 337, 353, 356, 361, 371, 375, 382, 397, 397, 402, 403, 408, 412, 420, 431, 465, 497, 649, 665, 679, 689, 705, 707, 748, 762, 910, 919, 944, 953, 959, 965, 980, 986]}}, "density_of_states": {"bin_width_cm-1": 100, "percent_of_modes": [4, 19, 24, 19, 11, 0, 6, 5, 0, 10, 1]}, "mean_frequency_cm-1": 391, "mean_frequency_by_element_cm-1": {"Ni": 226, "Mo": 291, "O": 457}, "debye_temperature_of_the_mean_frequency_K": 750, "widest_gap_cm-1": 103, "branch_groups": [{"branches": 55, "range_cm-1": [0, 470], "kinetic_energy_percent": {"O": 59, "Ni": 22, "Mo": 19}}, {"branches": 1, "range_cm-1": [494, 497], "kinetic_energy_percent": {"O": 96}}, {"branches": 8, "range_cm-1": [583, 788], "kinetic_energy_percent": {"O": 91}}, {"branches": 2, "range_cm-1": [891, 926], "kinetic_energy_percent": {"O": 84, "Mo": 16}}, {"branches": 6, "range_cm-1": [936, 1023], "kinetic_energy_percent": {"O": 90}}], "zero_point_energy_meV_per_atom": 72.7, "vibrational_free_energy_meV_per_atom": {"50 K": 73, "100 K": 71, "200 K": 63, "298 K": 48, "600 K": -35, "1000 K": -198}, "vibrational_entropy_J_per_K_mol_atoms": {"50 K": 0.9, "100 K": 4.0, "200 K": 11.8, "298 K": 18.4, "600 K": 33.0, "1000 K": 45.0}, "isochoric_heat_capacity_J_per_K_mol_atoms": {"50 K": 2.2, "100 K": 7.5, "200 K": 14.8, "298 K": 18.5, "600 K": 22.7, "1000 K": 24.1}, "isochoric_specific_heat_at_298_K_J_per_g_K": 0.507, "mean_on_site_force_constant_N_per_m": {"Ni": 197, "Mo": 801, "O": 263}, "rms_displacement_along_one_axis_at_298_K_Å": {"Ni": 0.069, "Mo": 0.063, "O": 0.089}, "rms_displacement_along_one_axis_at_0_K_Å": {"Ni": 0.039, "Mo": 0.032, "O": 0.058}, "rms_displacement_by_axis_at_298_K_Å": {"Ni": {"a": 0.069, "b": 0.071, "c": 0.066}, "Mo": {"a": 0.063, "b": 0.064, "c": 0.059}, "O": {"a": 0.088, "b": 0.09, "c": 0.088}}}, "measured": ["Measured: highest zone-centre phonon 961.7 cm⁻¹ (single crystal, 295 K, Raman spectroscopy).", "Measured: standard entropy 117.6 J/(mol K).", "Measured: standard entropy 20.6 J/(K·mol of atoms) (298 K)."], "ground_state": {"method": "r²SCAN+U", "program": "dft", "energy_above_hull_meV_per_atom": 0, "magnetic_order": "ferromagnetic", "kind_of_order_is_decided_in_this_method": false}, "notes_on_the_results": {"notes": ["The zone's boundary is listed only where a wave doubles the cell. The softest mode there has 47% of its kinetic energy on Mo, 27% on Ni and 27% on O, and moves the atoms mostly along c. O moves furthest.", "The forces are those of its calculated ferromagnetic order at 0 K.", "The remaining notes are on the crystal's structure and ground state.", "The magnetic order is undecided, since the lowest states are too close to rank with confidence.", "The gap depends on the order: in r²SCAN+U and on the same k-points, another state, with opposed spins and no net moment, has a gap that is 0.14 eV wider."]}, "run_times": {"this_property": ["r²SCAN+U single point, 177 runs (spin-polarised): from 14 s (24 atoms, 4×4×4 k-mesh) to 2.8 min (48 atoms, 32 k-points) on 16 vCPUs, summing to 3.0 h.", "PBEsol+U single point (24 atoms, 36 k-points, spin-polarised): 15 s on 4 vCPUs (AMD EPYC).", "PBEsol+U single point (24 atoms, 144 k-points, spin-polarised): 18 s on 16 vCPUs (AMD EPYC).", "PBEsol+U relaxation (24 atoms, 36 k-points, spin-polarised, 6 steps): 14 s on 16 vCPUs (AMD EPYC).", "PBEsol+U single point with band energies, 3 runs (24 atoms, 144 k-points, spin-polarised): from 23 s (bands at 79 k-points) to 29 s (bands at 63 k-points) on 16 vCPUs (AMD EPYC), summing to 75 s.", "PBEsol+U DFPT permittivity and Born charges with their ground state (24 atoms, 36 k-points, 4×4×4 k-mesh for the field's response in a reduced basis, spin-polarised): 3.9 min on 16 vCPUs (AMD EPYC).", "phonopy, phonon spectrum and thermal properties from given force constants (24 atoms): 11 s on 4 vCPUs (AMD EPYC).", "phonopy, phonon density of states from given force constants (24 atoms): 4 s on 4 vCPUs (AMD EPYC).", "phonopy, phonon dispersion from given force constants (24 atoms): 2 s on 4 vCPUs (AMD EPYC).", "Together these used 49 vCPU-hours."]}}